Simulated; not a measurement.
{"formula": "Ba2WO3F4", "space_group": "Cc", "property": "point defect", "of": {"defect": "S on F's site", "site": ["F", "4a", 0.4619, 0.1664, 0.1905]}, "method": {"name": "r²SCAN supercell at one k-point, searched from several starting structures in PBEsol, relaxed in VASP, given its energies by single points in our DFT code, corrected for its size, and set against HSE06's band edges", "program": "VASP 6.6.1 for the supercells' structures, with our DFT code for their energies, our DFT code for the band edges and the permittivity, and pydefect 0.10.1 for the correction", "known_error": "Twenty-four acceptors' levels were 0.26 eV from measured ones on average, and mostly too deep; formation energies were 0.5 eV off for Schottky and Frenkel pairs, nearly all in halides, and a like calculation of neutral oxygen vacancies was 0.8 eV off. All those tests but the oxygen vacancies' had VASP's energies for the supercells, and not our DFT code's. The cells weren't relaxed again in our DFT code, which would usually change the energies only slightly. A capture's relaxation and emission peak are more sensitive to that."}, "notes": ["No charge more positive than +3 was calculated, though it may reach one, so a level may be missing, and the formation energy too high. Only the nearest neighbours are listed, so longer bonds may be left out. In such a compound of W, HSE06's gap may be too wide as well as too narrow, and the levels' depths err with it. The edges' error also passes into the formation energies of charged states, and of those with a shallow or localised carrier.", "The remaining notes are on the crystal's structure and ground state.", "In a wide-gap oxide of Ti, V, Nb, Ta, Mo or W, the gap in r²SCAN is typically 0 to 15% below the measured edge of absorption, by our tests.", "With spin–orbit coupling a gap in r²SCAN is usually too narrow, so it needn't be nearer the real one than the gap without."], "values": {"host_band_gap_eV": 5.29, "stable_charges": null, "transition_levels": [{"charges": "+3/+1", "above_valence_band_eV": 2.39, "below_conduction_band_eV": 2.9}, {"charges": "+1/-1", "above_valence_band_eV": null, "below_conduction_band_eV": null}], "formation_energy_with_fermi_level_at_valence_band_top_eV": {"+3": null, "+2": -3.06, "+1": null, "0": 2.33, "-1": 5.5}, "formation_energy_with_fermi_level_in_mid_gap_eV": 1.8, "growth_for_these_energies": {"favours_the_defect": "most", "chemical_potentials_from_elements_at_0_K_eV": {"S": -0.06, "F": -3.53}, "in_equilibrium_with": ["solid BaF₂ from the Materials Project", "solid WS₂ from the Materials Project", "solid BaSO₄ from the Materials Project", "solid BaWO₄ from the Materials Project"]}, "capture_of_a_carrier": {"charge_before": -1, "captures": "hole", "zero_phonon_line_eV": 3.17, "relaxation_energy_eV": 1.28, "mean_phonon_energy_meV": 51, "huang_rhys_factor": 25.3, "classical_barrier_to_nonradiative_capture_eV": 0.7, "emission_peak_if_radiative_eV": 1.89, "emission_width_at_300_K_eV": 0.69}}, "structure": {"cell": {"a": 11.481, "b": 9.438, "c": 7.186, "beta": 126.06}, "sites": [["Ba", "4a", 0, 0.1181, 0], ["Ba", "4a", 0.2076, 0.3246, 0.6716], ["W", "4a", 0.3827, 0.031, 0.5483], ["O", "4a", 0.0583, 0.4077, 0.1783], ["O", "4a", 0.2833, 0.1835, 0.3929], ["O", "4a", 0.3674, 0.0607, 0.7919], ["F", "4a", 0.0022, 0.1507, 0.3785], ["F", "4a", 0.1886, 0.0834, 0.893], ["F", "4a", 0.32, 0.4628, 0.0567], ["F", "4a", 0.4619, 0.1664, 0.1905]], "relaxed_in": "r²SCAN", "starting_structure": "a calculated one from the Materials Project"}, "ground_state": {"method": "r²SCAN", "program": "our DFT code", "energy_above_hull_meV_per_atom": 0, "magnetic_order": "none"}, "notes_on_the_results": {"notes": ["Charges from +3 to −1 were calculated, in a supercell of 80 atoms whose images lie 11.5 Å apart. There, at one mean-value k-point, away from Γ, VASP relaxed 17 defect structures with PBEsol, and then, with r²SCAN, the best at each charge that the defect held. A relaxation stops, often at its first step in the second functional, once it is predicted to gain under 4 meV more in the first or 8 meV in the second, and that gain is counted. One that runs out of steps may have up to 50 meV left. The size correction (after Kumagai and Oba) uses a static permittivity of 10.4 to 19.5 by axis. Of three sites it is on the one that is lowest at a charge of −1, by 0.06 and 0.98 eV in PBEsol. Its other charges were started only there, and on another site its levels may differ. Of the four sites that F has, only three were calculated.", "Aligned by the mean electrostatic potential, HSE06's valence-band top lies 0.73 eV below r²SCAN's, and its conduction-band bottom 0.43 eV above r²SCAN's, whose gap is 4.13 eV with the supercell's settings. These values leave out spin–orbit coupling, which narrows the ground state's gap by 0.11 eV. Unless it is said below, a deep level stays put while those edges move, so its depth changes by that edge's shift.", "The formation energies and levels are from single points in our DFT code with r²SCAN, at the same k-point, on the structures that VASP relaxed: the perfect cell's and the defect's at charges of +3, +2, +1, 0 and −1. The elements' energies are our DFT code's too, as the chemical potentials are. The structures, the spins, the orbitals that decide which states count and the relaxation that follows a capture are VASP's. So are r²SCAN's own gap and band edges above, and the energy by which the perfect crystal traps a carrier, which therefore compares only roughly with the energies here.", "The level (+3/+1) takes more than one electron at once (negative U), and there the charge +2 lies 0.17 eV higher. A charge between +1 and −1 may be stable too.", "At a charge of −1, it has 1 W at 2.26 Å and 3 Ba at 2.95 to 3.20 Å, where F had 1 W at 2.06 Å and 2 Ba at 2.85 to 2.90 Å, and lies 0.3 Å off the site. At a charge of +1, it has 1 O at 1.71 Å and 1 Ba at 2.96 Å, where F had 1 W at 2.06 Å and 2 Ba at 2.85 to 2.90 Å (of which 1 Ba is now 3.18 Å away and 1 W is now 2.58 Å away), and lies 0.7 Å off the site, and one O atom has moved 0.8 Å towards the defect's site. At a charge of +3, it has 2 O at 1.59 to 1.64 Å, where F had 1 W at 2.06 Å and 2 Ba at 2.85 to 2.90 Å (of which 2 Ba are now 3.16 to 3.24 Å away and 1 W is now 2.55 Å away), and lies 1.1 Å off the site, and 2 O atoms have moved 0.7 to 0.8 Å towards the defect's site.", "At a charge of −1 the defect can capture a hole from the valence-band top, which frees 3.17 eV. The atoms then move, by 3.9 amu^½ Å in mass-weighted distance, and give 1.28 eV to phonons, so the emission peaks at 1.89 eV. Of that relaxation, 0.47 eV is the correction for the cell's size, mostly for the ions' polarisation beyond it. The motion and its forces are only those within the cell. By the forces that set off that motion, the phonons' mean energy is 51 meV, and so the Huang–Rhys factor is 25. That makes the band 0.60 eV wide at half its height in the cold, and 0.69 eV at 300 K. The two states' parabolas cross 0.70 eV up, which is the classical barrier to capture without light. Any error in HSE06's gap passes into these energies. This capture is at the level (0/−1), 3.17 eV above the valence-band top and 2.12 eV below the conduction-band bottom. That isn't among the levels above, since the state at a charge of 0 didn't come out stable. In that state, with one unpaired electron and 73% of the atoms' spin on one S, it has 1 W at 2.45 Å, 2 O at 2.78 to 2.89 Å, 3 F at 2.78 to 2.97 Å and 3 Ba at 2.98 to 3.27 Å, where F had 1 W at 2.06 Å, 2 O at 2.59 to 2.69 Å, 2 F at 2.67 to 3.09 Å and 3 Ba at 2.85 to 3.44 Å, and lies 0.3 Å off the site. Stiff modes rule the phonons' mean energy, so the Huang–Rhys factor is a lower bound. The hole is taken from its band's edge, though by this method it first traps itself in this crystal, by 1.47 eV, which would lower the zero-phonon line by as much. In our tests in GaN, this method's emission peaks were 0.15 to 0.9 eV too low.", "F₂ and O₂ are taken as no richer than at 1000 K and 1 bar, and all else is at 0 K. With the Fermi level near enough to the valence-band top its energy is below zero, so it would form until it had pushed the Fermi level back.", "With two or more holes, this defect may have a lower structure than the search found, since the atoms around it can then bond or move in more ways than were tried. So the values that this is likeliest to change aren't given, and the others are for the structures that were found."]}, "run_times": {"this_property": ["Our DFT code, r²SCAN single point (20 atoms, 32 k-points): 19 s on 4 vCPUs (Intel Xeon).", "Our DFT code, HSE06 single point with band energies (20 atoms, 18 k-points, bands at 2 k-points): 53 s on 16 vCPUs (AMD EPYC).", "Our DFT code, r²SCAN single point with band energies (20 atoms, 60 k-points, bands at 4 k-points): 28 s on 4 vCPUs (Intel Xeon).", "Our DFT code, r²SCAN DFPT Γ-point phonons, permittivity and Born charges with their ground state (20 atoms, 32 k-points, further k-points of its own for the field's response): 57 s on 16 vCPUs (AMD EPYC).", "pydefect, finite-size charge corrections, 19 runs: 1 to 3 s each on 4 vCPUs (AMD EPYC), summing to 37 s.", "Our DFT code, r²SCAN single point, 6 runs (80 atoms, 1 k-point): from 31 s (charged cell) to 59 s on 4 vCPUs (Intel Xeon), summing to 4.5 min.", "Its runs, timed or not, include those on the perfect crystal, and any on an element, but not those behind its hull of competing phases."]}}